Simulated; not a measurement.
{"formula": "CeRu2Si2", "space_group": "I4/mmm", "property": "the elastic constants, and the bulk, shear and Young's moduli, in a hybrid", "method": {"name": "small strains in a hybrid, starting from the crystal as relaxed in r²SCAN0", "program": "dft", "run_in": "r²SCAN0", "as_run": ["There are no reliable elastic constants in r²SCAN0. A cell's moments in r²SCAN differ between the two k-meshes, so it can't correct for the coarse k-mesh."], "in_general": "The crystal is strained slightly along each independent direction, in the hybrid that relaxed it and its own magnetic order. Each cell's atoms are relaxed on a coarse k-mesh, and r²SCAN's change of stress on a fine one corrects for that, except in a magnetic or correlated insulator, or where a strain nearly closes r²SCAN's gap. The moduli are Hill's means at 0 K. The DFT code relaxes the crystal and each strained cell's atoms, and gives the stresses. Our own scripts combine them and fit the constants."}, "caution": "Some of these results are doubtful; see the notes after them.", "structure": {"cell": {"a": 4.204, "c": 9.814}, "sites": [["Ce", "2a", 0, 0, 0], ["Ru", "4d", 0, 0.5, 0.25], ["Si", "4e", 0, 0, 0.3564]], "relaxed_in": "r²SCAN0", "starting_structure": "a measured one from the Crystallography Open Database"}, "values": {"bulk_modulus_in_GPa": null, "shear_modulus_in_GPa": null, "Young's_modulus_in_GPa": null}, "notes_on_the_results": {"notes": ["There are no reliable elastic constants in r²SCAN0. A cell's moments in r²SCAN differ between the two k-meshes, so it can't correct for the coarse k-mesh.", "A linear fit to the stresses all the same gives, in GPa, C₁₁ = 311, C₁₂ = 117, C₁₃ = 63.8, C₃₃ = 170, C₄₄ = 81.2, C₆₆ = 137 (atoms relaxed under strains of about 2%, x along a and y in the plane of a and b, averaged over magnetic domains). Hill's mean of those gives a bulk modulus of 134 GPa and a shear modulus of 93.3 GPa. These numbers may be far off, and don't count as results."]}, "run_times": {"this_calculation": ["r²SCAN relaxation in a fixed cell for the elastic constants, with its SCF unconverged, 3 runs (10 atoms, 10×10×10 k-mesh, spin-polarised): 3.7 to 6.4 min each on 16 vCPUs (AMD EPYC), summing to 14 min.", "r²SCAN relaxation in a fixed cell for the elastic constants, 11 runs (10 atoms, 10×10×10 k-mesh, spin-polarised): from 3.5 min (4 steps) to 16 min (5 steps) on 16 vCPUs (AMD EPYC), summing to 79 min.", "r²SCAN0 relaxation in a fixed cell for the elastic constants, 9 runs (10 atoms, 81 k-points, spin-polarised): from 12 min (4 steps) to 43 min (5 steps) on 16 vCPUs, summing to 3.6 h.", "r²SCAN single point for the elastic constants, 19 runs (10 atoms, spin-polarised): from 81 s (81 k-points) to 11 min (90 k-points) on 4 vCPUs, summing to 79 min.", "r²SCAN single point for the elastic constants, 13 runs (10 atoms, spin-polarised): from 70 s (90 k-points) to 9.3 min (10×10×10 k-mesh) on 16 vCPUs, summing to 65 min.", "r²SCAN single point for the elastic constants, with its SCF unconverged, 2 runs (10 atoms, 10×10×10 k-mesh, spin-polarised): 6.0 to 8.9 min each on 16 vCPUs (AMD EPYC).", "r²SCAN0 single point for the elastic constants, 8 runs (10 atoms, 90 k-points, spin-polarised): 9.8 min to 3.7 h each on 16 vCPUs, summing to 5.9 h.", "Together these used 203 vCPU-hours."]}}